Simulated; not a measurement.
{"formula": "PaOICl", "space_group": "R3m", "property": "magnetic ground state among collinear orders", "method": {"name": "r²SCAN+rVV10", "program": "dft", "known_error": "On compounds of Ce, Yb and the actinides in our tests, it told rightly whether a magnet has a net moment or is an antiferromagnet in 29 of 41, and gave moments to 30 of 43 that have no magnetic order. Its competing phases and elements may have used any of our builds. Put on one zero, their energies agreed within 0.13 meV per atom in nine of ten, but about one magnetic run in fifty ended in another state."}, "notes": ["The moments are spins alone, and a site's is that within a sphere whose radius is about 0.4 of its atom's shortest bond.", "The values with spin–orbit coupling rest on a further run, with no atom moved and the spins started along c. All the others leave it out.", "The polarisation is averaged over about 0.1 eV.", "Few compounds of Pa have been made, so a missing competing phase is likelier than usual.", "A partly filled 5f shell has several states in r²SCAN, and a calculation can end in one that is up to 0.1 eV per atom above the lowest, with another gap and another ranking of the magnetic orders.", "The moments on protactinium are the spins alone, without the orbital moment, which opposes the spin and is usually as large or larger. The real moments on protactinium, and their order, may be quite different, or they may vanish.", "r²SCAN+rVV10 can give a metal moments that are too large, or that the real one lacks, and can choose the wrong order."], "caution": "Some of these results are doubtful; see the notes after them.", "structure": {"cell": {"a": 3.856, "c": 22.604}, "sites": [["Pa", "3a", 0, 0, 0], ["O", "3a", 0, 0, 0.3336], ["I", "3a", 0, 0, 0.5615], ["Cl", "3a", 0, 0, 0.7536]], "relaxed_in": "r²SCAN+rVV10", "starting_structure": "a calculated one from the Alexandria database"}, "values": {"magnetic_order": "ferromagnetic", "kind_of_order_is_decided_in_this_method": false, "net_moment_μB_per_formula_unit": 1.0, "magnetisation_T": 0.12, "site_moments_μB": {"Pa": 0.65}, "spin_polarisation_at_fermi_level_percent": 100, "whole_band_gap_of_the_insulating_spin_eV": 2.0, "with_spin_orbit": {"sizes_of_spin_moments_μB": {"Pa": 0.59}, "net_spin_moment_μB_per_formula_unit": 0.93}, "without_it_on_the_same_k_points": {"sizes_of_spin_moments_μB": {"Pa": 0.65}, "net_spin_moment_μB_per_formula_unit": 1.0}, "list_of_orders": [{"order": "parallel spins", "energy_meV_per_magnetic_atom": 0}, {"order": "spins opposed in none of the Pa–Pa pairs at 3.86 Å, none at 6.68 Å and all at 7.86 Å", "energy_meV_per_magnetic_atom": 0.3}, {"order": "spins opposed in 1/3 of the Pa–Pa pairs at 3.86 Å, 2/3 at 6.68 Å and 1/6 at 7.86 Å (0.4 to 0.7 μB on Pa)", "energy_meV_per_magnetic_atom": 43}, {"order": "spins opposed in 2/3 of the Pa–Pa pairs at 3.86 Å, 1/3 at 6.68 Å and 1/3 at 7.86 Å (0.5 μB on Pa)", "energy_meV_per_magnetic_atom": 70}]}, "ground_state": {"method": "r²SCAN+rVV10", "program": "dft", "energy_above_hull_meV_per_atom": 18}, "notes_on_the_results": {"notes": ["By their coarse meshes of k-points, the list's energies can be several meV off.", "The magnetic order is undecided, since the lowest states are too close to rank with confidence. One of them has opposed spins and no net moment, and the values are for another.", "This is the lowest state found from 11 collinear starts. The list's distances and energies, per Pa, are from rougher runs with fewer k-points, on the structure relaxed from parallel spins. With the two compared states relaxed and with the full k-points, the best other state lies 0.3 meV per Pa higher. The list leaves out further states, from +78 up.", "It is a half-metal, with its gap in the minority spin. r²SCAN puts the filled 5f levels of protactinium too high and the empty ones too low, which can close a gap, and then makes its magnetic order and spin polarisation unreliable. Such salts are usually insulators, so the real crystal may well have a gap.", "Spin–orbit coupling takes the ground state's density of states at the Fermi level from 0.05 to 0.10 per eV per atom."]}}